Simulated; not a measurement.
{"formula": "Nb4Zn2C", "space_group": "Fd-3m", "property": "Raman spectrum", "method": {"name": "harmonic modes at Γ, from force constants by perturbation theory in r²SCAN", "program": "The DFT code, with our own scripts for the modes and their symmetries", "known_error": "In our tests on 8 metals, half of 23 measured Raman lines were met within 2.1%, but three were 13 to 15% off."}, "notes": ["The lines' areas aren't calculated.", "The k-points can move a metal's low modes far: in our tests a denser mesh raised one by half in one metal, and made a large imaginary one real in another."], "caution": "Some of these results are doubtful; see the notes after them.", "values": {"lines_allowed_by_symmetry": 9, "strongest_line_cm-1": null, "strongest_line_percent_of_area": null, "strongest_line_efficiency_1e-9_per_cm_per_sr": null, "total_efficiency_1e-9_per_cm_per_sr": null, "lines": [{"frequency_cm-1": 130, "symmetry": "Eg", "kinetic_energy_and_motion": "Nb 98%"}, {"frequency_cm-1": 139, "symmetry": "T2g", "kinetic_energy_and_motion": "Zn 66%, Nb 34%"}, {"frequency_cm-1": 152, "symmetry": "T2g", "kinetic_energy_and_motion": "Nb 94%"}, {"frequency_cm-1": 166, "symmetry": "A1g", "kinetic_energy_and_motion": "Zn 65%, Nb 35%"}, {"frequency_cm-1": 192, "symmetry": "T2g", "kinetic_energy_and_motion": "Zn 92%"}, {"frequency_cm-1": 200, "symmetry": "Eg", "kinetic_energy_and_motion": "Zn 98%"}, {"frequency_cm-1": 206, "symmetry": "A1g", "kinetic_energy_and_motion": "Nb 65%, Zn 35%"}, {"frequency_cm-1": 231, "symmetry": "T2g", "kinetic_energy_and_motion": "Nb 85%, Zn 15%"}, {"frequency_cm-1": 250, "symmetry": "T2g", "kinetic_energy_and_motion": "Nb 78%, Zn 22%"}], "optical_modes_by_where_symmetry_allows_them": {"Raman": "2A1g + 2Eg + 5T2g", "infrared": "8T1u", "neither Raman nor infrared": "4A2u + 4Eu + 3T1g + 5T2u"}}, "structure": {"origin_choice": 2, "cell": {"a": 11.873}, "sites": [["Nb", "16c", 0, 0, 0], ["Nb", "48f", 0.4352, 0.125, 0.125], ["Zn", "32e", 0.2141, 0.2141, 0.2141], ["C", "16d", 0.5, 0.5, 0.5]], "relaxed_in": "r²SCAN", "starting_structure": "a calculated one from the Materials Project"}, "ground_state": {"method": "r²SCAN", "program": "dft", "energy_above_hull_meV_per_atom": 74, "magnetic_order": "none"}, "notes_on_the_results": {"notes": ["In r²SCAN the crystal has no gap, so any laser would be in resonance.", "Its harmonic spectrum, by frozen waves, has a mode of 18i cm⁻¹ at X, so the crystal may distort at 0 K, and all of this is for the undistorted structure."]}, "run_times": {"this_property": ["r²SCAN DFPT Γ-point phonons with their ground state (28 atoms, 6×6×6 k-mesh): 60 min on 16 vCPUs (AMD EPYC)."]}}